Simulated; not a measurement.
{"formula": "Rb2K3Br5", "space_group": "C2/m", "property": "refractive index and optical absorption", "method": {"name": "r²SCAN+rVV10 by independent particles, moved to HSE06's gap, without excitons, local fields, phonons or spin–orbit coupling", "program": "dft", "known_error": "In our tests on 54 crystals with direct gaps over 1.2 eV, it missed the refractive index measured below the gap by 3% on average, while Abbe numbers were about a quarter too high, and absorption near the edge was often only half the measured."}, "notes": ["The onsets rest on HSE06's gap, which is too narrow in such halides, and leave out excitons, which lower a real edge and so take back part of that error. In our tests on five, that gap lay from 1.5 eV under the measured edge of absorption to 0.3 above it.", "The remaining notes are on the crystal's structure and ground state.", "The gap of a halide in r²SCAN+rVV10 is typically 25 to 35% too narrow, by our tests."], "caution": "Some of these results are doubtful; see the notes after them.", "values": {"refractive_index_at_long_wavelengths": 1.6, "electronic_permittivity": 2.57, "refractive_index_at_589_nm": 1.63, "birefringence_at_long_wavelengths": 0.009, "birefringence_at_589_nm": 0.009, "abbe_number": 38, "onset_of_direct_absorption_at_1_per_μm_eV": 5.34, "onset_above_band_gap_eV": 0.1, "onset_of_direct_absorption_at_10_per_μm_eV": 6.12, "direct_absorption_at_589_nm_per_μm": 0, "efficiency_of_an_ideal_solar_cell_0.5_μm_thick_by_direct_absorption_percent": 0.0}, "structure": {"cell": {"a": 16.996, "b": 4.536, "c": 12.125, "beta": 126.5}, "sites": [["Rb", "4i", 0.1704, 0, 0.7689], ["K", "2a", 0, 0, 0], ["K", "4i", 0.3863, 0, 0.6266], ["Br", "2d", 0, 0.5, 0.5], ["Br", "4i", 0.2069, 0, 0.3028], ["Br", "4i", 0.4018, 0, 0.0837]], "relaxed_in": "r²SCAN+rVV10", "starting_structure": "a calculated one from the Alexandria database"}, "ground_state": {"method": "r²SCAN+rVV10", "program": "dft", "energy_above_hull_meV_per_atom": 44, "magnetic_order": "none"}, "notes_on_the_results": {"notes": ["Every transition is moved up by 0.68 eV, which makes the least direct gap 5.24 eV, as in HSE06. That is also its band gap.", "The transition across r²SCAN+rVV10's least direct gap, at Γ, is allowed: its Kane energy 2|p|²/m is 1.58 eV, as a mean over polarisations.", "Some polarisation reaches 1 per μm at 5.26 eV, and at 5.45 eV all of them do, a spread of 0.19 eV. The first polarisation lies at 55° from c and the last at 21° from a, 87° apart.", "Up to 12 eV, the mean ε₂, smoothed by 0.1 eV, has peaks of 3.3 at 7.9 eV and 3.8 at 10.7 eV.", "Spin–orbit coupling, which is left out, narrows the least direct gap by 0.12 eV, and may move the onsets by as much."]}, "run_times": {"this_property": ["HSE06 single point with band energies (10 atoms, 24 k-points, bands at 3 k-points): 11 s on 16 vCPUs (Intel Xeon).", "r²SCAN+rVV10 single point with independent-particle optics (10 atoms, 48 k-points, 12-point k-mesh for the optics, 104 bands, k·p interpolation between the k-points): 51 s on 4 vCPUs (Intel Xeon).", "r²SCAN+rVV10 single point with independent-particle optics (10 atoms, 48 k-points, 1 k-point for the optics, 34 empty bands): 31 s on 4 vCPUs (Intel Xeon).", "Together these used 8.4 vCPU-minutes."]}}